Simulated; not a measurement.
{"fragment": "Ru(hfac)2(CO)2", "formula": "RuC12H2O6F12", "covered_by": "CO*, 6 in the cell, or 3.8 a nm²", "abbreviations": {"hfac": "hexafluoroacetylacetonate, C5HO2F6"}, "face": "Ru(0001)", "about": "Part of a network of reactions for the thermal atomic layer deposition of Ru on itself. The slab was cut from the crystal at rev-vdW-DF2's lattice (a = 2.711, c = 4.276 Å), and is 6.4 Å thick, with its lowest 50% of atoms held. In rev-vdW-DF2's tests of this slab with Cl, CO and an adatom, a finer k-mesh than the energies' moved an energy of adsorption by up to 0.01 eV (0.5%), a wider cell (where the site was the same) by 0.01 eV (0.6%), and more held layers by 0.07 eV (3.3%), where the percentages are of those energies' mean size.", "method": "Plane-wave PAW DFT in our DFT code. rev-vdW-DF2 made the structures and vibrations, from starts that learned potentials proposed, and r²SCAN+rVV10, optB88-vdW and RPBE are single points on those structures. optB88-vdW is close kin to rev-vdW-DF2, so their agreement shows little. RPBE has no dispersion, so it binds large fragments too weakly, to the slab and to each other. A star marks what is adsorbed. Energies are electronic, with no zero-point energy unless they say so. PET-MAD ran with D3 dispersion. The slab is Ru100, with its lowest 50 atoms held, in a cell of 1.59 nm² by 27.5 Å, with a dipole correction. Its k-mesh is 2×2 shifted for structures and 3×3 shifted for energies, which are extrapolated from a Gaussian smearing of 0.2 eV. Each energy had a search for lower electronic states. rev-vdW-DF2's also tested for a magnet, and the other methods have spin only where it found one. In a bond or a structure the slab's atoms are marked (s) and the layer's (l), and z is from the slab's highest atom under the layer alone. Atoms count as bonded within 1.22 times the sum of their covalent radii plus 0.1 Å, and hollows of different stacking aren't told apart. Wavenumbers are with the slab held still, so by the reduced mass the stretch of a bond to one of its atoms is too low, by up to about half where that atom is much the lighter. The layer is held still too, so the stretch of a heavy atom's bond to one of its light atoms can be several times too low. The layer's copies are spectators, and whatever the equation names is added to them. Every structure has that same count, which stay whole on the slab but are arranged anew, and its energy is taken against the layer alone, as its own search arranged it, which needn't be the lowest way. What is added can squeeze the spectators into the rest of a small cell, which can cost more than on a wide face at this coverage. Only a metal atom that is added, bare or in a complex, may bond to spectators, and not if one of its ligands is their like. Any other bond to one counts as another species, and so as another step. Whether such a layer would form, or last at a process's temperature, isn't tested here.", "the_layer_alone_in_rev-vdW-DF2": {"copies_by_their_bonds": {"C to 1 Ru": 6}}, "known_errors": ["Against 9 binding energies of H, O and small molecules on Ru, Rh and Ir, derived from measurements, the mean absolute error was 0.33 eV (29% of the mean size) in rev-vdW-DF2, 0.49 (43%) in r²SCAN+rVV10, 0.33 (29%) in optB88-vdW and 0.29 (25%) in RPBE. In rev-vdW-DF2, all of them were too strong. RPBE's error is mostly that of NH₃ and two alkanes, which it binds too weakly or not at all. In rev-vdW-DF2, 7 differences between them of over 0.2 eV (0.61 on average) were 25% off, and 100% had the right sign. So rev-vdW-DF2 missed our pass mark (0.2 eV and 25%, with differences under 50% off and 85% right in sign). Trends between faces are barely tested. No measured case had a halogen, a precursor or a large ligand, or was on Mo or a compound.", "In all 26 whole reactions that were checked against tabulated enthalpies (of metal halides, carbonyls and RuO₄), all four methods put the way from the gaseous precursor to the film too far uphill, by a mean 1.6 to 1.9 eV a molecule (47% to 57% of the mean size). Their spread doesn't show this error, and how it's shared among the steps is unknown.", "That check is of clean faces. Among spectators only two values were checked, water's binding among O on Ru and CO's barrier to burning among O on Rh (with 0.44 of a layer, against the measured 0.5), and the mean absolute error was 0.18 eV (20% of the mean size) in rev-vdW-DF2, 0.33 (37%) in r²SCAN+rVV10, 0.18 (21%) in optB88-vdW and 0.27 (30%) in RPBE. These are too few for a pass.", "A lower arrangement may exist. A fragment that is no step's reactant has seldom had such a start.", "Of 161 random states and tops on covered faces, a search twice as long from another seed found one lower by over 0.1 eV for 29 (18%), by 1.12 eV at most, and only a higher one for 25. It found one for 1 of the 2 that had none.", "In 14 random cases with no spin in the narrower cells, VASP's r²SCAN+rVV10 gave the saddles' heights over their two ends within 0.008 eV of this program's on average (1.0% of their mean size), and 0.04 eV at worst."], "search": "The learned potential PET-MAD relaxed 56 starts, and then 72 changes to the lowest. The starts brought the free molecule down onto the layer or into a hole in it, or took its poses from the clean face, so a lower form may lie behind a barrier. One more had DFT's state on the clean face, held while the spectators settled. Another learned potential relaxed the lowest again. DFT relaxed 5 of the proposed structures.", "reaction": "Ru(hfac)2(CO)2(g) → Ru(hfac)2(CO)2*", "its_energy_eV": {"covered": {"rev-vdW-DF2": -2.95, "r²SCAN+rVV10": -3.86, "optB88-vdW": -3.03, "RPBE": 1.57, "range": "5.43 eV, 190% of their mean size (0.91 eV without RPBE)", "signs": "differ, but only by RPBE's"}, "clean": {"rev-vdW-DF2": -3.35, "r²SCAN+rVV10": -4.46, "optB88-vdW": -3.48, "RPBE": 1.03}}, "rise_from_the_clean_face_eV": {"rev-vdW-DF2": 0.4, "r²SCAN+rVV10": 0.6, "optB88-vdW": 0.45, "RPBE": 0.54, "range": "0.20 eV, 40% of their mean size (0.20 eV without RPBE)", "signs": "agree"}, "entrance": "PET-MAD pressed the molecule through the layer onto the slab and lifted it off in several ways, and DFT relaxed only the highest point of the lowest one or two, with the height of its centre held and springs that keep its bonds from stretching far, which can raise it. A point whose layer then moved by over 0.8 Å is passed over, so the easiest way in may be lower. It lay 3.5 Å from the slab, and at -0.24 eV against the free molecule in rev-vdW-DF2. So no clear barrier over the gas was seen, but the potential may hide one further in. The layer moved by up to 0.3 Å in that relaxation, so a point further in may lie higher.", "in_rev-vdW-DF2": {"bonded": "Ru to 2 Ru; C to 3 Ru; O to 1 Ru (×3); C to 1 Ru (×3)", "bonded_on_the_clean_face": "O to 1 Ru (×3); C to 1 Ru (×5)", "bonds_to_the_slab_Å": {"Ru1–Ru(s)": [2.97, 3.03], "C2–Ru(s)": [2.05, 2.09, 2.34], "O3–Ru(s)": [2.13], "O20–Ru(s)": [2.15], "C21–Ru(s)": [2.2], "C22–Ru(s)": [2.3], "C24–Ru(s)": [2.16], "O25–Ru(s)": [2.17]}, "own_bonds_Å": {"Ru1–C2": 2.16, "C2–O3": 1.27, "Ru1–C4": 1.84, "C4–O5": 1.15, "Ru1–O6": 2.06, "O6–C7": 1.27, "C7–C8": 1.4, "C8–C10": 1.39, "Ru1–O11": 2.06, "C10–O11": 1.27, "C10–C12": 1.54, "C12–F13": 1.35, "C12–F14": 1.35, "C12–F15": 1.35, "C7–C16": 1.54, "C16–F17": 1.35, "C16–F18": 1.35, "C16–F19": 1.34, "Ru1–O20": 2.14, "O20–C21": 1.39, "C21–C22": 1.44, "C22–C24": 1.47, "Ru1–O25": 2.23, "C24–O25": 1.41, "C24–C26": 1.53, "C26–F27": 1.35, "C26–F28": 1.37, "C26–F29": 1.35, "C21–C30": 1.53, "C30–F31": 1.34, "C30–F32": 1.4, "C30–F33": 1.35}, "bader_charge_e": -1.6, "bader_charges_e": {"Ru1": 1.19, "C2": 0.34, "O3": -1.02, "C4": 0.98, "O5": -1.08, "O6": -1.04, "C7": 0.8, "C8": 0.0, "C10": 0.8, "O11": -1.05, "C12": 1.78, "F13": -0.61, "F14": -0.62, "F15": -0.62, "C16": 1.79, "F17": -0.61, "F18": -0.62, "F19": -0.62, "O20": -1.0, "C21": 0.45, "C22": -0.1, "C24": 0.39, "O25": -1.01, "C26": 1.72, "F27": -0.62, "F28": -0.64, "F29": -0.63, "C30": 1.72, "F31": -0.61, "F32": -0.63, "F33": -0.63}, "work_function_eV": {"the_layer_alone": 5.92, "with_it": 5.72}, "wavenumbers_cm-1": "15 25 31 35 40 54 56 64 69 72 78 88 94 104 109 114 120 123 145 156 172 181 188 199 220 228 240 251 255 260 273 278 281 322 327 346 347 360 371 373 389 400 428 449 459 490 491 501 504 507 510 513 517 520 550 560 570 579 587 617 643 664 679 699 721 727 744 756 773 800 812 871 933 938 949 1005 1035 1075 1083 1094 1099 1120 1126 1143 1151 1160 1162 1200 1205 1247 1282 1286 1400 1445 1526 1578 1997 3075 3160", "to_the_nearest_spectators_Å": ["F19–O(l) 2.88", "F32–C(l) 2.91", "F28–O(l) 2.92"], "structure_Å": "Ru1 0.00 0.00 2.56; C2 0.48 1.74 1.37; O3 0.54 2.89 1.91; C4 -1.35 1.06 3.23; O5 -2.20 1.69 3.68; O6 1.52 1.00 3.52; C7 1.84 0.85 4.74; C8 1.36 -0.07 5.67; H9 1.74 -0.05 6.68; C10 0.46 -1.08 5.31; O11 -0.07 -1.28 4.17; C12 0.02 -2.11 6.36; F13 -1.25 -1.85 6.74; F14 0.06 -3.36 5.85; F15 0.80 -2.08 7.46; C16 2.90 1.88 5.19; F17 2.27 3.05 5.45; F18 3.53 1.49 6.32; F19 3.81 2.10 4.24; O20 -1.45 -1.44 1.91; C21 -1.16 -2.80 2.01; C22 0.14 -3.42 2.04; H23 0.15 -4.40 2.51; C24 1.48 -2.82 1.90; O25 1.53 -1.42 1.75; C26 2.50 -3.33 2.93; F27 2.39 -2.71 4.13; F28 3.80 -3.12 2.53; F29 2.36 -4.66 3.14; C30 -2.22 -3.49 2.87; F31 -2.33 -2.96 4.09; F32 -3.49 -3.36 2.30; F33 -2.00 -4.82 3.01; Ru(s) 0.57 -1.15 -0.19; Ru(s) -0.89 1.15 -0.04; Ru(s) 1.89 1.20 -0.08; Ru(s) 0.51 3.54 -0.13; Ru(s) -2.15 -1.17 -0.10; Ru(s) -0.86 -3.54 -0.03; Ru(s) 1.86 -3.50 -0.11; O(l) 5.76 3.83 3.02; C(l) -4.94 -0.88 1.85; O(l) 4.64 -0.32 2.53"}, "run_times": ["a search for a fragment's layers with the learned potential PET-MAD (162 atoms): 6,387 s on 16 vCPUs (Intel Xeon).", "anneals by molecular dynamics, and relaxations with a learned potential, and not DFT (112 atoms): 91 s on one shared H100.", "relaxations with a learned potential, and not DFT, 2 runs (112 to 145 atoms): 1 to 2 s each on one shared H100.", "rev-vdW-DF2 relaxation of a slab in our DFT code, 9 runs (112 to 145 atoms): 231 to 1,565 s each on 16 vCPUs (AMD EPYC, Intel Xeon).", "rev-vdW-DF2 single point on a slab in our DFT code, with a search for lower electronic states, 4 runs (112 atoms): 69 to 1,570 s each on 16 vCPUs (AMD EPYC, Intel Xeon).", "a search for a fragment's poses with the learned potential PET-MAD (133 atoms): 2,227 s on 16 vCPUs (AMD EPYC).", "a search for a fragment's poses among spectators with the learned potential PET-MAD (145 atoms): 1,934 s on 16 vCPUs (AMD EPYC).", "a search for spectators' places around a held fragment with the learned potential PET-MAD (145 atoms): 163 s on 16 vCPUs (AMD EPYC).", "r²SCAN+rVV10 single point on a slab in our DFT code, with a search for lower electronic states, 4 runs (112 to 145 atoms): 564 to 1,908 s each on 16 vCPUs (Intel Xeon).", "optB88-vdW single point on a slab in our DFT code, with a search for lower electronic states, 4 runs (112 to 145 atoms): 155 to 316 s each on 16 vCPUs (AMD EPYC, Intel Xeon).", "RPBE single point on a slab in our DFT code, with a search for lower electronic states, 4 runs (112 to 145 atoms): 74 to 362 s each on 16 vCPUs (AMD EPYC, Intel Xeon).", "a run of our DFT code that needed more memory, 3 runs (112 to 145 atoms): 229 to 937 s each on 16 vCPUs (AMD EPYC, Intel Xeon).", "rev-vdW-DF2 single point on a slab in our DFT code, with a search for lower electronic states, 3 runs (112 to 145 atoms): 523 to 730 s each on 32 vCPUs (AMD EPYC, Intel Xeon).", "rev-vdW-DF2 force constants of an adsorbate by finite differences in our DFT code, 6 runs (145 atoms): 1,564 to 4,483 s each on 16 vCPUs (AMD EPYC, Intel Xeon).", "rev-vdW-DF2 relaxation with a molecule's height held in our DFT code, with the learned potential PET-MAD choosing the steps, 2 runs (145 atoms): 751 to 1,930 s each on 16 vCPUs (AMD EPYC, Intel Xeon)."]}